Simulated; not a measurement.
{"material": "amorphous As₃₃Te₆₇", "family": "selector and phase-change alloys", "design": {"base": "Te", "second": "As", "second_percent": 33, "third": null, "third_percent": 0, "fourth": null, "fourth_percent": 0}, "nominal_atomic_percent": {"As": 33.0, "Te": 67.0}, "method": "A learned potential (a NEP) cooled 6 melts of about 100 atoms (starting temperature 1200 K) at 0.7 K/ps, under 0.3 GPa, and another, PET-MAD, annealed them. r²SCAN+rVV10 then relaxed each glass's atoms and volume at 0 K. The melts were cooled under a load, which was chosen to bring six trial glasses near their measured densities. So fast a quench leaves more disorder than a real glass has, and the composition may really crystallise or unmix. VASP then calculated the cells in r²SCAN+rVV10 at one k-point, without spin. A cell counts as relaxed if no force is over 0.15 eV/Å. A learned potential proposes how the ions follow a strain or a field, and directions in which it slides are pinned. That can leave one cell's modulus a fifth too high. The moduli are Voigt's averages, an upper bound. Neighbours are counted within 0.4 Å of the sum of their covalent radii but not across four-membered rings, and their means are over the atoms. The mean bond length averages each kind of bond's median. The formation energy is from the elements' crystals and molecules, whose runs had their own cutoff and k-meshes, with no correction. The electrons' responses are plain r²SCAN's. The spectrum is of independent electrons on a finer mesh, with the empty bands raised by HSE06's shift. Tauc's line is fitted where α is 100,000 to 400,000 per cm. The index is at 1550 nm, from that spectrum alone. The index leaves out the defects' absorption, below the Tauc gap or under 0.25 eV in r²SCAN. A nearly gapless cell's index can be a fifth from the others'.", "check_against_measurements": {"summary": "Against measurements on chalcogenide films and glasses, this method's mean error, and its root-mean-square error in a change, were: density 3% low and 4% (32 cases, and 1 with no value); Young's modulus 14% low and 20% (32 cases); index 7% high and 11% (18 cases); dielectric constant κ 4% high and 24% (8 cases, and 2 with no value); Tauc gap 22% low and 29% (27 cases). Over amorphous materials of all sorts, they were 1% high and 2% for 50 bond lengths, and 1% high and 13% for 53 coordination numbers. Between like materials the Tauc gap did no better than predicting no change. There were too few cases to judge dielectric constant κ. No formation energy or thermal conductivity was compared.", "properties": {"density": {"bar": "met", "least_change_taken_as_resolved": "10%"}, "Young's modulus": {"bar": "missed, with an error in a change of 20%, against a bar of 13% and 44% for predicting no change", "least_change_taken_as_resolved": "22%"}, "refractive index": {"bar": "missed, with an error in a change of 11%, against a bar of 3.5% and 22% for predicting no change", "least_change_taken_as_resolved": "13%"}, "mean bond length": {"bar": "missed, with an error in a change of 2.7% among films, against a bar of 2% and 22% for predicting no change", "least_change_taken_as_resolved": "4%"}, "mean coordination number": {"bar": "missed, with an error in a change of 13% (15% among films), against a bar of 10% and 69% for predicting no change", "least_change_taken_as_resolved": "17%"}}, "failed": {"Tauc gap, between like materials": "an error in a change of 29%, against a bar of 9% and 24% for predicting no change"}}, "remarks": ["Tauc's line is fitted to the cells' mean r²SCAN spectrum of independent electrons, raised by that much, where α is 100,000 to 400,000 cm⁻¹."], "density_g_per_cm3": {"mean": 5.45, "standard_error": 0.031, "cells": 6}, "youngs_modulus_gpa": {"mean": 18.004, "standard_error": 0.932, "cells": 6}, "refractive_index": {"mean": 4.596, "standard_error": 0.085, "cells": 4}, "tauc_gap_ev": {"mean": 0.712, "standard_error": 0.048, "cells": 4}, "mean_coordination": {"mean": 2.433, "standard_error": 0.013, "cells": 6}, "mean_bond_length_angstrom": {"mean": 2.694, "standard_error": 0.002, "cells": 6}, "formation_energy_ev_per_atom": {"mean": 0.122, "standard_error": 0.002, "cells": 6}, "reuss_lower_bound_on_youngs_modulus_gpa": 14.394, "neighbours": {"As": {"As": {"number": 1.101, "median_distance_angstrom": 2.497}, "Te": {"number": 1.909, "median_distance_angstrom": 2.655}}, "Te": {"As": {"number": 0.94, "median_distance_angstrom": 2.655}, "Te": {"number": 1.209, "median_distance_angstrom": 2.842}}}, "spectrum": {"note": "Near and below the gap it includes the defect states that so fast a quench leaves.", "photon_energy_ev": [0.2, 0.7, 1.2, 1.7, 2.2, 2.7, 3.2, 3.7], "epsilon_2": [0.0, 5.269, 7.595, 14.936, 18.606, 18.519, 15.806, 12.941]}, "notes_on_the_results": {"remarks": ["Cell 1 gave no response to a field. The electrons didn't reach self-consistency.", "Cell 2 gave no response to a field. Its gap in r²SCAN is under 0.25 eV, which is too narrow for a finite field.", "Cell 3 gave no response to a field. Its Born charges missed their sum rule by over 0.1 e an atom, as a stalled run's can, and it is left out.", "Cell 4 gave no response to a field. The electrons didn't reach self-consistency.", "HSE06's highest filled and lowest empty levels at Γ, which may be a defect's, lie 0.62, 0.27, 0.87, 0.52 eV apart in the cells. It puts the six levels on each side of the gap 0.30 eV further apart, on average, than r²SCAN does.", "The cells' own indices are 4.819, 4.587, 4.408, 4.568, and those cells' mean density is 5.415 g/cm³.", "These cells' mean spectrum absorbs at the index's wavelength (α is about 40,000 cm⁻¹), so that figure is the real part."]}, "run_times": ["melt and quench on a learned NEP in LAMMPS, and an anneal on PET-MAD-S 1.6, 6 runs (97 to 103 atoms): 985 to 1,357 s each on 4 vCPUs (AMD EPYC).", "r²SCAN+rVV10 relaxation in VASP, 6 runs (97 to 103 atoms): 1,513 to 4,142 s each on 16 vCPUs (AMD EPYC, Intel Xeon).", "r²SCAN response to a field in VASP, with no result, 3 runs: 101 to 16,566 s each on 16 vCPUs (AMD EPYC, Intel Xeon).", "r²SCAN+rVV10 elastic constants in VASP, 6 runs (97 to 103 atoms): 964 to 2,455 s each on 16 vCPUs (AMD EPYC, Intel Xeon).", "HSE06 levels in VASP, 4 runs (97 to 103 atoms): 163 to 347 s each on 16 vCPUs (AMD EPYC, Intel Xeon).", "r²SCAN optical spectrum in VASP, 4 runs (97 to 103 atoms): 557 to 2,065 s each on 16 vCPUs (AMD EPYC).", "r²SCAN response to a field in VASP (97 atoms): 7,166 s on 16 vCPUs (Intel Xeon)."]}